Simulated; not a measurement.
{"material": "amorphous Y₀.₉Er₀.₁O₁.₅ on 4H-SiC", "family": "amorphous insulators on GaN and silicon carbide", "design": {"channel": "4H-SiC", "host": "Y", "guest": "Er", "share": 0.1, "nitrogen": 0}, "what": "one periodic stack of partly crystallised Y₀.₉Er₀.₁O₁.₅ and 4H-SiC(0001), with two interfaces", "formula": "Er4Y34C120H24O69Si120", "method": "Quenched from the melt with the learned potential PET-MAD, and partly relaxed in r²SCAN (our DFT code) with the channel's inner planes held. The barriers use this stack's line-up, HSE06 edges for the channel, and dielectric-dependent PBE0 edges for the vibrating glass. The channel is two mirrored halves, whose backs are capped with hydrogen and face each other across a gap.", "check_against_measurements": {"summary": "Barriers for holes were compared with 18 photoemission values from three groups, mostly of simple oxides on GaN. A change of insulator within one group's values was 0.63 eV off, against 1.03 eV for predicting no change, but among the metal oxides alone it was hardly better than predicting no change. Barriers for electrons failed the same check (1.6 eV off, no better than no change), and oxynitrides, the interface's own dipole and the other properties are unchecked.", "properties": {"barrier for holes": {"bar": "missed, with an error in a change of 0.63 eV, where 0.5 was allowed and predicting no change gives 1.03", "least_change_taken_as_resolved": "0.65 eV"}}, "failed": {"barrier for electrons": "an error in a change of 1.63 eV, against a bar of 0.50 and 1.60 for predicting no change"}}, "known_limit": "Against 12 measured cases on GaN and SiC, ten of this method's conduction edges were within about 0.8 eV, as often high as low. MgO's was about 3 eV too low, and that of an oxide of Al and Ti 1.5 eV too high. So a change in the barrier for electrons between insulators was no better than predicting none. Where our DFT code holds a lanthanide's 4f shell in the core, it uses pslibrary's PAW files with an added f projector. That projector was set by agreement with VASP, so a repeat in VASP isn't wholly independent.", "caveats": ["The learned potential treated Er as Y. DFT has Er with its 4f shell in the core, so the edges leave out any 4f levels.", "By our own rule, a cell is partly crystallised if its cations' strongest Bragg peak is over half a perfect crystal's. Glassy ones have 0.15 to 0.4 of it, and some lie between.", "The hybrid's gaps of these glasses can miss those of real films by about 2 eV either way. Silica's is 9.9 eV against a measured 8.9 (Afanas'ev and Stesmans, 2000), and MgO's barriers on GaN are 2.3 eV for holes and 0.1 for electrons, against a measured 1.2 and 2.8 (Supardan and colleagues, 2019)."], "quench_ps": 13.8, "partly_crystallised": true, "strongest_bragg_peak_of_the_cations": 0.635, "barriers_ev": {"electrons": 0.144, "holes": 2.327}, "r2scan_gap_at_one_k_point_ev": 1.309, "largest_force_left_ev_angstrom": 0.119, "structure_from_learned_potential": {"lattice_angstrom": [[9.228, 5.328, 0.0], [-9.228, 5.328, 0.0], [0.0, 0.0, 45.465]], "sites_fractional": [["Si", 0.9973, 0.4932, 0.6053], ["Si", 0.1679, 0.8332, 0.6045], ["Si", 0.0028, 0.9923, 0.6021], ["Si", 0.1671, 0.3302, 0.6036], ["Si", 0.3373, 0.6645, 0.6047], ["Si", 0.338, 0.1701, 0.604], ["Si", 0.4986, 0.4993, 0.6026], ["Si", 0.6733, 0.8291, 0.6036], ["Si", 0.504, 0.9972, 0.6036], ["Si", 0.6711, 0.3286, 0.6009], ["Si", 0.8268, 0.6537, 0.602], ["Si", 0.8366, 0.1597, 0.603], ["C", 0.1676, 0.664, 0.5916], ["C", 0.3358, 0.9995, 0.5904], ["C", 0.1685, 0.1642, 0.5895], ["C", 0.3317, 0.4976, 0.5893], ["C", 0.5033, 0.8301, 0.5902], ["C", 0.5035, 0.3335, 0.5891], ["C", 0.6659, 0.6625, 0.5883], ["C", 0.8373, 0.996, 0.5889], ["C", 0.6696, 0.1606, 0.5888], ["C", 0.8364, 0.4948, 0.5881], ["C", 0.9989, 0.8247, 0.5893], ["C", 0.0004, 0.33, 0.5899], ["Si", 0.1666, 0.6661, 0.5486], ["Si", 0.3336, 0.9999, 0.5481], ["Si", 0.1671, 0.1665, 0.5477], ["Si", 0.3328, 0.4999, 0.5477], ["Si", 0.5003, 0.8325, 0.5481], ["Si", 0.5003, 0.3335, 0.5475], ["Si", 0.6663, 0.666, 0.5472], ["Si", 0.8338, 0.9994, 0.5474], ["Si", 0.6671, 0.1652, 0.5473], ["Si", 0.8344, 0.4994, 0.5471], ["Si", 0.9999, 0.8317, 0.5476], ["Si", 1.0, 0.3331, 0.5479], ["C", 0.1667, 0.5, 0.5337], ["C", 0.3333, 0.8333, 0.5337], ["C", 0.1667, 1.0, 0.5337], ["C", 0.3333, 0.3333, 0.5337], ["C", 0.5, 0.6667, 0.5337], ["C", 0.5, 0.1667, 0.5337], ["C", 0.6667, 0.5, 0.5337], ["C", 0.8333, 0.8333, 0.5337], ["C", 0.6667, 1.0, 0.5337], ["C", 0.8333, 0.3333, 0.5337], ["C", 0.0, 0.6667, 0.5337], ["C", 0.0, 0.1667, 0.5337], ["Si", 0.1667, 0.5, 0.492], ["Si", 0.3333, 0.8333, 0.492], ["Si", 0.1667, 1.0, 0.492], ["Si", 0.3333, 0.3333, 0.492], ["Si", 0.5, 0.6667, 0.492], ["Si", 0.5, 0.1667, 0.492], ["Si", 0.6667, 0.5, 0.492], ["Si", 0.8333, 0.8333, 0.492], ["Si", 0.6667, 1.0, 0.492], ["Si", 0.8333, 0.3333, 0.492], ["Si", 0.0, 0.6667, 0.492], ["Si", 0.0, 0.1667, 0.492], ["C", 0.1667, 0.6667, 0.4781], ["C", 0.3333, 0.0, 0.4781], ["C", 0.1667, 0.1667, 0.4781], ["C", 0.3333, 0.5, 0.4781], ["C", 0.5, 0.8333, 0.4781], ["C", 0.5, 0.3333, 0.4781], ["C", 0.6667, 0.6667, 0.4781], ["C", 0.8333, 0.0, 0.4781], ["C", 0.6667, 0.1667, 0.4781], ["C", 0.8333, 0.5, 0.4781], ["C", 0.0, 0.8333, 0.4781], ["C", 0.0, 0.3333, 0.4781], ["Si", 0.1667, 0.6667, 0.4366], ["Si", 0.3333, 0.0, 0.4366], ["Si", 0.1667, 0.1667, 0.4366], ["Si", 0.3333, 0.5, 0.4366], ["Si", 0.5, 0.8333, 0.4366], ["Si", 0.5, 0.3333, 0.4366], ["Si", 0.6667, 0.6667, 0.4366], ["Si", 0.8333, 0.0, 0.4366], ["Si", 0.6667, 0.1667, 0.4366], ["Si", 0.8333, 0.5, 0.4366], ["Si", 0.0, 0.8333, 0.4366], ["Si", 0.0, 0.3333, 0.4366], ["C", 1.0, 0.5, 0.4229], ["C", 0.1667, 0.8333, 0.4229], ["C", 0.0, 0.0, 0.4229], ["C", 0.1667, 0.3333, 0.4229], ["C", 0.3333, 0.6667, 0.4229], ["C", 0.3333, 0.1667, 0.4229], ["C", 0.5, 0.5, 0.4229], ["C", 0.6667, 0.8333, 0.4229], ["C", 0.5, 1.0, 0.4229], ["C", 0.6667, 0.3333, 0.4229], ["C", 0.8333, 0.6667, 0.4229], ["C", 0.8333, 0.1667, 0.4229], ["Si", 1.0, 0.5, 0.3812], ["Si", 0.1667, 0.8333, 0.3812], ["Si", 0.0, 0.0, 0.3812], ["Si", 0.1667, 0.3333, 0.3812], ["Si", 0.3333, 0.6667, 0.3812], ["Si", 0.3333, 0.1667, 0.3812], ["Si", 0.5, 0.5, 0.3812], ["Si", 0.6667, 0.8333, 0.3812], ["Si", 0.5, 1.0, 0.3812], ["Si", 0.6667, 0.3333, 0.3812], ["Si", 0.8333, 0.6667, 0.3812], ["Si", 0.8333, 0.1667, 0.3812], ["C", 0.1667, 0.6667, 0.3674], ["C", 0.3333, 0.0, 0.3674], ["C", 0.1667, 0.1667, 0.3674], ["C", 0.3333, 0.5, 0.3674], ["C", 0.5, 0.8333, 0.3674], ["C", 0.5, 0.3333, 0.3674], ["C", 0.6667, 0.6667, 0.3674], ["C", 0.8333, 0.0, 0.3674], ["C", 0.6667, 0.1667, 0.3674], ["C", 0.8333, 0.5, 0.3674], ["C", 0.0, 0.8333, 0.3674], ["C", 0.0, 0.3333, 0.3674], ["H", 0.1667, 0.6667, 0.3438], ["H", 0.3333, 0.0, 0.3438], ["H", 0.1667, 0.1667, 0.3438], ["H", 0.3333, 0.5, 0.3438], ["H", 0.5, 0.8333, 0.3438], ["H", 0.5, 0.3333, 0.3438], ["H", 0.6667, 0.6667, 0.3438], ["H", 0.8333, 0.0, 0.3438], ["H", 0.6667, 0.1667, 0.3438], ["H", 0.8333, 0.5, 0.3438], ["H", 0.0, 0.8333, 0.3438], ["H", 0.0, 0.3333, 0.3438], ["Si", 0.0003, 0.5053, 0.9983], ["Si", 0.167, 0.8417, 0.0008], ["Si", 0.0023, 0.0082, 0.0003], ["Si", 0.1622, 0.335, 0.9994], ["Si", 0.3333, 0.6715, 0.0047], ["Si", 0.3363, 0.1766, 0.9985], ["Si", 0.5027, 0.5118, 0.9982], ["Si", 0.671, 0.8432, 0.9998], ["Si", 0.4972, 0.0034, 0.9986], ["Si", 0.6677, 0.3428, 0.9998], ["Si", 0.8368, 0.6777, 0.998], ["Si", 0.8297, 0.1737, 0.0001], ["C", 0.1664, 0.6725, 0.0139], ["C", 0.3345, 0.0079, 0.0134], ["C", 0.1694, 0.1728, 0.0139], ["C", 0.332, 0.5029, 0.0134], ["C", 0.501, 0.8392, 0.0139], ["C", 0.5005, 0.3426, 0.0132], ["C", 0.669, 0.6741, 0.0131], ["C", 0.8356, 0.0082, 0.0142], ["C", 0.662, 0.1709, 0.0135], ["C", 0.8356, 0.5086, 0.0131], ["C", 0.0005, 0.8401, 0.014], ["C", 0.9993, 0.339, 0.0137], ["Si", 0.1661, 0.6672, 0.0558], ["Si", 0.3339, 0.0022, 0.055], ["Si", 0.1672, 0.1675, 0.0551], ["Si", 0.3331, 0.4998, 0.0555], ["Si", 0.5005, 0.8347, 0.0557], ["Si", 0.5001, 0.335, 0.0548], ["Si", 0.6675, 0.6675, 0.0547], ["Si", 0.834, 0.0014, 0.0553], ["Si", 0.6655, 0.1674, 0.055], ["Si", 0.8336, 0.5015, 0.0547], ["Si", 0.9996, 0.8342, 0.0553], ["Si", 0.9996, 0.3341, 0.055], ["C", 0.1667, 0.5, 0.0691], ["C", 0.3333, 0.8333, 0.0691], ["C", 0.1667, 1.0, 0.0691], ["C", 0.3333, 0.3333, 0.0691], ["C", 0.5, 0.6667, 0.0691], ["C", 0.5, 0.1667, 0.0691], ["C", 0.6667, 0.5, 0.0691], ["C", 0.8333, 0.8333, 0.0691], ["C", 0.6667, 1.0, 0.0691], ["C", 0.8333, 0.3333, 0.0691], ["C", 0.0, 0.6667, 0.0691], ["C", 0.0, 0.1667, 0.0691], ["Si", 0.1667, 0.5, 0.1108], ["Si", 0.3333, 0.8333, 0.1108], ["Si", 0.1667, 1.0, 0.1108], ["Si", 0.3333, 0.3333, 0.1108], ["Si", 0.5, 0.6667, 0.1108], ["Si", 0.5, 0.1667, 0.1108], ["Si", 0.6667, 0.5, 0.1108], ["Si", 0.8333, 0.8333, 0.1108], ["Si", 0.6667, 1.0, 0.1108], ["Si", 0.8333, 0.3333, 0.1108], ["Si", 0.0, 0.6667, 0.1108], ["Si", 0.0, 0.1667, 0.1108], ["C", 0.1667, 0.6667, 0.1246], ["C", 0.3333, 0.0, 0.1246], ["C", 0.1667, 0.1667, 0.1246], ["C", 0.3333, 0.5, 0.1246], ["C", 0.5, 0.8333, 0.1246], ["C", 0.5, 0.3333, 0.1246], ["C", 0.6667, 0.6667, 0.1246], ["C", 0.8333, 0.0, 0.1246], ["C", 0.6667, 0.1667, 0.1246], ["C", 0.8333, 0.5, 0.1246], ["C", 0.0, 0.8333, 0.1246], ["C", 0.0, 0.3333, 0.1246], ["Si", 0.1667, 0.6667, 0.1662], ["Si", 0.3333, 0.0, 0.1662], ["Si", 0.1667, 0.1667, 0.1662], ["Si", 0.3333, 0.5, 0.1662], ["Si", 0.5, 0.8333, 0.1662], ["Si", 0.5, 0.3333, 0.1662], ["Si", 0.6667, 0.6667, 0.1662], ["Si", 0.8333, 0.0, 0.1662], ["Si", 0.6667, 0.1667, 0.1662], ["Si", 0.8333, 0.5, 0.1662], ["Si", 0.0, 0.8333, 0.1662], ["Si", 0.0, 0.3333, 0.1662], ["C", 1.0, 0.5, 0.1799], ["C", 0.1667, 0.8333, 0.1799], ["C", 0.0, 0.0, 0.1799], ["C", 0.1667, 0.3333, 0.1799], ["C", 0.3333, 0.6667, 0.1799], ["C", 0.3333, 0.1667, 0.1799], ["C", 0.5, 0.5, 0.1799], ["C", 0.6667, 0.8333, 0.1799], ["C", 0.5, 1.0, 0.1799], ["C", 0.6667, 0.3333, 0.1799], ["C", 0.8333, 0.6667, 0.1799], ["C", 0.8333, 0.1667, 0.1799], ["Si", 1.0, 0.5, 0.2215], ["Si", 0.1667, 0.8333, 0.2215], ["Si", 0.0, 0.0, 0.2215], ["Si", 0.1667, 0.3333, 0.2215], ["Si", 0.3333, 0.6667, 0.2215], ["Si", 0.3333, 0.1667, 0.2215], ["Si", 0.5, 0.5, 0.2215], ["Si", 0.6667, 0.8333, 0.2215], ["Si", 0.5, 1.0, 0.2215], ["Si", 0.6667, 0.3333, 0.2215], ["Si", 0.8333, 0.6667, 0.2215], ["Si", 0.8333, 0.1667, 0.2215], ["C", 0.1667, 0.6667, 0.2354], ["C", 0.3333, 0.0, 0.2354], ["C", 0.1667, 0.1667, 0.2354], ["C", 0.3333, 0.5, 0.2354], ["C", 0.5, 0.8333, 0.2354], ["C", 0.5, 0.3333, 0.2354], ["C", 0.6667, 0.6667, 0.2354], ["C", 0.8333, 0.0, 0.2354], ["C", 0.6667, 0.1667, 0.2354], ["C", 0.8333, 0.5, 0.2354], ["C", 0.0, 0.8333, 0.2354], ["C", 0.0, 0.3333, 0.2354], ["H", 0.1667, 0.6667, 0.2589], ["H", 0.3333, 0.0, 0.2589], ["H", 0.1667, 0.1667, 0.2589], ["H", 0.3333, 0.5, 0.2589], ["H", 0.5, 0.8333, 0.2589], ["H", 0.5, 0.3333, 0.2589], ["H", 0.6667, 0.6667, 0.2589], ["H", 0.8333, 0.0, 0.2589], ["H", 0.6667, 0.1667, 0.2589], ["H", 0.8333, 0.5, 0.2589], ["H", 0.0, 0.8333, 0.2589], ["H", 0.0, 0.3333, 0.2589], ["O", 0.5829, 0.2818, 0.8484], ["Y", 0.6017, 0.4279, 0.6659], ["Y", 0.8422, 0.1932, 0.8017], ["Y", 0.1645, 0.6643, 0.6686], ["O", 0.6753, 0.9682, 0.8183], ["Y", 0.0899, 0.7418, 0.8637], ["O", 0.4951, 0.5272, 0.9627], ["O", 0.1335, 0.2715, 0.9051], ["O", 0.7899, 0.6151, 0.7617], ["O", 0.1106, 0.3621, 0.8098], ["O", 0.7479, 0.583, 0.699], ["O", 0.8426, 0.5767, 0.8575], ["O", 0.4377, 0.3868, 0.7005], ["O", 0.8799, 0.358, 0.7148], ["Y", 0.804, 0.3516, 0.8609], ["O", 0.0553, 0.7109, 0.9115], ["O", 0.6896, 0.8294, 0.6391], ["O", 0.3991, 0.8992, 0.7579], ["Y", 0.0109, 0.1345, 0.667], ["Y", 0.526, 0.2753, 0.7991], ["O", 0.0468, 0.7345, 0.7003], ["O", 0.6719, 0.5594, 0.9103], ["O", 0.8727, 0.933, 0.909], ["O", 0.3613, 0.4621, 0.8544], ["Y", 0.4042, 0.6947, 0.8641], ["O", 0.1108, 0.6034, 0.7551], ["Y", 0.3716, 0.0431, 0.6696], ["Y", 0.56, 0.8583, 0.6712], ["O", 0.3873, 0.6853, 0.8093], ["O", 0.1374, 0.2554, 0.7055], ["O", 0.0106, 0.0167, 0.9643], ["O", 0.3476, 0.1913, 0.9621], ["Y", 0.5624, 0.1319, 0.7335], ["O", 0.8218, 0.1795, 0.9649], ["O", 0.0072, 0.5175, 0.9631], ["O", 0.5306, 0.3183, 0.751], ["Y", 0.3833, 0.7027, 0.7346], ["Y", 0.1223, 0.5729, 0.8037], ["O", 0.6911, 0.0397, 0.7056], ["O", 0.7479, 0.3098, 0.9066], ["O", 0.3483, 0.1853, 0.6398], ["Y", 0.7856, 0.2657, 0.6714], ["O", 0.9894, 0.4837, 0.6418], ["Y", 0.852, 0.9446, 0.8601], ["Er", 0.3238, 0.4664, 0.6748], ["O", 0.1569, 0.3236, 0.9638], ["O", 0.9042, 0.9453, 0.6964], ["Y", 0.4575, 0.9335, 0.8055], ["Y", 0.0761, 0.3751, 0.7355], ["Y", 0.3041, 0.797, 0.9347], ["Y", 0.6433, 0.7628, 0.8042], ["Y", 0.1287, 0.993, 0.805], ["O", 0.1695, 0.8426, 0.6413], ["Y", 0.5854, 0.5523, 0.7338], ["Y", 0.8087, 0.969, 0.7349], ["Y", 0.342, 0.4451, 0.8018], ["O", 0.6724, 0.8568, 0.9649], ["Y", 0.1249, 0.3446, 0.8612], ["O", 0.1107, 0.9813, 0.7579], ["Y", 0.1974, 0.864, 0.7365], ["O", 0.8909, 0.1824, 0.8538], ["O", 0.5875, 0.5207, 0.8116], ["O", 0.4242, 0.6995, 0.9126], ["O", 0.6268, 0.1502, 0.783], ["O", 0.1278, 0.551, 0.8581], ["O", 0.8751, 0.4218, 0.809], ["O", 0.3437, 0.6656, 0.6416], ["O", 0.3311, 0.4773, 0.7531], ["O", 0.11, 0.9756, 0.8603], ["O", 0.1647, 0.3255, 0.6399], ["Er", 0.896, 0.5568, 0.7294], ["O", 0.8018, 0.6244, 0.6373], ["O", 0.5124, 0.676, 0.7004], ["O", 0.9242, 0.1657, 0.7604], ["O", 0.4865, 0.5004, 0.6384], ["O", 0.3201, 0.9831, 0.9123], ["O", 0.0847, 0.7557, 0.8125], ["O", 0.6356, 0.7439, 0.8619], ["O", 0.482, 0.9902, 0.9626], ["O", 0.2046, 0.5432, 0.702], ["O", 0.3475, 0.8651, 0.8574], ["Y", 0.9534, 0.1498, 0.9354], ["O", 0.4322, 0.2761, 0.8997], ["Y", 0.6497, 0.7328, 0.9273], ["Y", 0.8445, 0.5196, 0.9324], ["O", 0.3574, 0.0593, 0.8171], ["O", 0.8456, 0.6944, 0.962], ["O", 0.1682, 0.8441, 0.9652], ["O", 0.6209, 0.7748, 0.7566], ["Y", 0.0678, 0.906, 0.9298], ["Er", 0.8418, 0.6194, 0.808], ["Er", 0.3346, 0.3577, 0.9322], ["O", 0.8447, 0.1516, 0.6397], ["O", 0.0072, 0.978, 0.6382], ["O", 0.6683, 0.352, 0.964], ["O", 0.2955, 0.2333, 0.7901], ["Y", 0.2891, 0.2253, 0.7379], ["O", 0.5116, 0.9981, 0.64], ["Y", 0.3569, 0.0858, 0.8671], ["O", 0.3337, 0.0699, 0.7168], ["Y", 0.5307, 0.1836, 0.9323], ["Y", 0.5845, 0.4878, 0.8671], ["Y", 0.9094, 0.7822, 0.6703], ["O", 0.5827, 0.2238, 0.6883], ["O", 0.6828, 0.324, 0.6364], ["O", 0.359, 0.8439, 0.6951], ["O", 0.8754, 0.8542, 0.8159]]}, "structure_after_r2scan": {"lattice_angstrom": [[9.228, 5.328, 0.0], [-9.228, 5.328, 0.0], [0.0, 0.0, 45.465]], "sites_fractional": [["Si", 0.9975, 0.4928, 0.6038], ["Si", 0.167, 0.8306, 0.6038], ["Si", 0.0019, 0.9902, 0.6023], ["Si", 0.1659, 0.3287, 0.6031], ["Si", 0.3342, 0.6625, 0.6044], ["Si", 0.3376, 0.1691, 0.6038], ["Si", 0.4973, 0.4989, 0.6026], ["Si", 0.6728, 0.8283, 0.6037], ["Si", 0.5036, 0.9975, 0.6038], ["Si", 0.6714, 0.3282, 0.6013], ["Si", 0.8258, 0.6521, 0.6016], ["Si", 0.8364, 0.16, 0.6024], ["C", 0.1675, 0.6634, 0.5906], ["C", 0.3355, 0.9988, 0.5904], ["C", 0.1676, 0.1624, 0.5896], ["C", 0.3307, 0.4966, 0.5892], ["C", 0.5024, 0.8296, 0.5907], ["C", 0.5035, 0.3333, 0.5893], ["C", 0.6649, 0.6619, 0.5883], ["C", 0.8367, 0.9949, 0.5889], ["C", 0.6687, 0.1602, 0.5888], ["C", 0.8351, 0.4936, 0.5877], ["C", 0.998, 0.8235, 0.5892], ["C", 0.0003, 0.3288, 0.5892], ["Si", 0.1668, 0.666, 0.5482], ["Si", 0.3338, 0.9999, 0.5481], ["Si", 0.1668, 0.166, 0.5478], ["Si", 0.3326, 0.4997, 0.5476], ["Si", 0.5003, 0.8325, 0.5482], ["Si", 0.5006, 0.3336, 0.5476], ["Si", 0.666, 0.6659, 0.5473], ["Si", 0.8338, 0.999, 0.5475], ["Si", 0.667, 0.1652, 0.5474], ["Si", 0.8339, 0.499, 0.547], ["Si", 0.9995, 0.8313, 0.5475], ["Si", 1.0, 0.3327, 0.5476], ["C", 0.1667, 0.5, 0.5337], ["C", 0.3333, 0.8333, 0.5337], ["C", 0.1667, 1.0, 0.5337], ["C", 0.3333, 0.3333, 0.5337], ["C", 0.5, 0.6667, 0.5337], ["C", 0.5, 0.1667, 0.5337], ["C", 0.6667, 0.5, 0.5337], ["C", 0.8333, 0.8333, 0.5337], ["C", 0.6667, 1.0, 0.5337], ["C", 0.8333, 0.3333, 0.5337], ["C", 0.0, 0.6667, 0.5337], ["C", 0.0, 0.1667, 0.5337], ["Si", 0.1667, 0.5, 0.492], ["Si", 0.3333, 0.8333, 0.492], ["Si", 0.1667, 1.0, 0.492], ["Si", 0.3333, 0.3333, 0.492], ["Si", 0.5, 0.6667, 0.492], ["Si", 0.5, 0.1667, 0.492], ["Si", 0.6667, 0.5, 0.492], ["Si", 0.8333, 0.8333, 0.492], ["Si", 0.6667, 1.0, 0.492], ["Si", 0.8333, 0.3333, 0.492], ["Si", 0.0, 0.6667, 0.492], ["Si", 0.0, 0.1667, 0.492], ["C", 0.1667, 0.6667, 0.4781], ["C", 0.3333, 0.0, 0.4781], ["C", 0.1667, 0.1667, 0.4781], ["C", 0.3333, 0.5, 0.4781], ["C", 0.5, 0.8333, 0.4781], ["C", 0.5, 0.3333, 0.4781], ["C", 0.6667, 0.6667, 0.4781], ["C", 0.8333, 0.0, 0.4781], ["C", 0.6667, 0.1667, 0.4781], ["C", 0.8333, 0.5, 0.4781], ["C", 0.0, 0.8333, 0.4781], ["C", 0.0, 0.3333, 0.4781], ["Si", 0.1667, 0.6667, 0.4366], ["Si", 0.3333, 0.0, 0.4366], ["Si", 0.1667, 0.1667, 0.4366], ["Si", 0.3333, 0.5, 0.4366], ["Si", 0.5, 0.8333, 0.4366], ["Si", 0.5, 0.3333, 0.4366], ["Si", 0.6667, 0.6667, 0.4366], ["Si", 0.8333, 0.0, 0.4366], ["Si", 0.6667, 0.1667, 0.4366], ["Si", 0.8333, 0.5, 0.4366], ["Si", 0.0, 0.8333, 0.4366], ["Si", 0.0, 0.3333, 0.4366], ["C", 1.0, 0.5, 0.4229], ["C", 0.1667, 0.8333, 0.4229], ["C", 0.0, 0.0, 0.4229], ["C", 0.1667, 0.3333, 0.4229], ["C", 0.3333, 0.6667, 0.4229], ["C", 0.3333, 0.1667, 0.4229], ["C", 0.5, 0.5, 0.4229], ["C", 0.6667, 0.8333, 0.4229], ["C", 0.5, 1.0, 0.4229], ["C", 0.6667, 0.3333, 0.4229], ["C", 0.8333, 0.6667, 0.4229], ["C", 0.8333, 0.1667, 0.4229], ["Si", 1.0, 0.5, 0.3812], ["Si", 0.1667, 0.8333, 0.3812], ["Si", 0.0, 0.0, 0.3812], ["Si", 0.1667, 0.3333, 0.3812], ["Si", 0.3333, 0.6667, 0.3812], ["Si", 0.3333, 0.1667, 0.3812], ["Si", 0.5, 0.5, 0.3812], ["Si", 0.6667, 0.8333, 0.3812], ["Si", 0.5, 1.0, 0.3812], ["Si", 0.6667, 0.3333, 0.3812], ["Si", 0.8333, 0.6667, 0.3812], ["Si", 0.8333, 0.1667, 0.3812], ["C", 0.1667, 0.6667, 0.3674], ["C", 0.3333, 0.0, 0.3674], ["C", 0.1667, 0.1667, 0.3674], ["C", 0.3333, 0.5, 0.3674], ["C", 0.5, 0.8333, 0.3674], ["C", 0.5, 0.3333, 0.3674], ["C", 0.6667, 0.6667, 0.3674], ["C", 0.8333, 0.0, 0.3674], ["C", 0.6667, 0.1667, 0.3674], ["C", 0.8333, 0.5, 0.3674], ["C", 0.0, 0.8333, 0.3674], ["C", 0.0, 0.3333, 0.3674], ["H", 0.1667, 0.6667, 0.3438], ["H", 0.3333, 0.0, 0.3438], ["H", 0.1667, 0.1667, 0.3438], ["H", 0.3333, 0.5, 0.3438], ["H", 0.5, 0.8333, 0.3438], ["H", 0.5, 0.3333, 0.3438], ["H", 0.6667, 0.6667, 0.3438], ["H", 0.8333, 0.0, 0.3438], ["H", 0.6667, 0.1667, 0.3438], ["H", 0.8333, 0.5, 0.3438], ["H", 0.0, 0.8333, 0.3438], ["H", 0.0, 0.3333, 0.3438], ["Si", 0.9988, 0.5027, 0.998], ["Si", 0.1652, 0.8429, 0.9999], ["Si", 0.9996, 0.0071, 0.0006], ["Si", 0.1585, 0.3315, 0.9994], ["Si", 0.3324, 0.6693, 0.0082], ["Si", 0.3344, 0.1744, 0.9983], ["Si", 0.4997, 0.508, 0.9977], ["Si", 0.6696, 0.8399, 0.9993], ["Si", 0.4943, 0.0012, 0.9985], ["Si", 0.6655, 0.3397, 0.9997], ["Si", 0.8336, 0.6726, 0.999], ["Si", 0.8273, 0.172, 0.9998], ["C", 0.1656, 0.6723, 0.0129], ["C", 0.3324, 0.0062, 0.0133], ["C", 0.1676, 0.171, 0.0137], ["C", 0.3297, 0.5001, 0.0132], ["C", 0.5003, 0.8374, 0.0135], ["C", 0.4991, 0.3408, 0.0129], ["C", 0.666, 0.6707, 0.0128], ["C", 0.8326, 0.0061, 0.0139], ["C", 0.6601, 0.1686, 0.0134], ["C", 0.8341, 0.5054, 0.0131], ["C", 0.9981, 0.8381, 0.0138], ["C", 0.9973, 0.3373, 0.0136], ["Si", 0.1658, 0.6673, 0.0559], ["Si", 0.3334, 0.0022, 0.0549], ["Si", 0.1668, 0.167, 0.0551], ["Si", 0.3327, 0.4988, 0.0558], ["Si", 0.5008, 0.8347, 0.056], ["Si", 0.5, 0.3348, 0.0546], ["Si", 0.667, 0.6668, 0.0547], ["Si", 0.8336, 0.001, 0.0551], ["Si", 0.665, 0.167, 0.0549], ["Si", 0.8331, 0.5005, 0.0547], ["Si", 0.9995, 0.8344, 0.0552], ["Si", 0.9989, 0.3335, 0.0549], ["C", 0.1667, 0.5, 0.0691], ["C", 0.3333, 0.8333, 0.0691], ["C", 0.1667, 1.0, 0.0691], ["C", 0.3333, 0.3333, 0.0691], ["C", 0.5, 0.6667, 0.0691], ["C", 0.5, 0.1667, 0.0691], ["C", 0.6667, 0.5, 0.0691], ["C", 0.8333, 0.8333, 0.0691], ["C", 0.6667, 1.0, 0.0691], ["C", 0.8333, 0.3333, 0.0691], ["C", 0.0, 0.6667, 0.0691], ["C", 0.0, 0.1667, 0.0691], ["Si", 0.1667, 0.5, 0.1108], ["Si", 0.3333, 0.8333, 0.1108], ["Si", 0.1667, 1.0, 0.1108], ["Si", 0.3333, 0.3333, 0.1108], ["Si", 0.5, 0.6667, 0.1108], ["Si", 0.5, 0.1667, 0.1108], ["Si", 0.6667, 0.5, 0.1108], ["Si", 0.8333, 0.8333, 0.1108], ["Si", 0.6667, 1.0, 0.1108], ["Si", 0.8333, 0.3333, 0.1108], ["Si", 0.0, 0.6667, 0.1108], ["Si", 0.0, 0.1667, 0.1108], ["C", 0.1667, 0.6667, 0.1246], ["C", 0.3333, 0.0, 0.1246], ["C", 0.1667, 0.1667, 0.1246], ["C", 0.3333, 0.5, 0.1246], ["C", 0.5, 0.8333, 0.1246], ["C", 0.5, 0.3333, 0.1246], ["C", 0.6667, 0.6667, 0.1246], ["C", 0.8333, 0.0, 0.1246], ["C", 0.6667, 0.1667, 0.1246], ["C", 0.8333, 0.5, 0.1246], ["C", 0.0, 0.8333, 0.1246], ["C", 0.0, 0.3333, 0.1246], ["Si", 0.1667, 0.6667, 0.1662], ["Si", 0.3333, 0.0, 0.1662], ["Si", 0.1667, 0.1667, 0.1662], ["Si", 0.3333, 0.5, 0.1662], ["Si", 0.5, 0.8333, 0.1662], ["Si", 0.5, 0.3333, 0.1662], ["Si", 0.6667, 0.6667, 0.1662], ["Si", 0.8333, 0.0, 0.1662], ["Si", 0.6667, 0.1667, 0.1662], ["Si", 0.8333, 0.5, 0.1662], ["Si", 0.0, 0.8333, 0.1662], ["Si", 0.0, 0.3333, 0.1662], ["C", 1.0, 0.5, 0.1799], ["C", 0.1667, 0.8333, 0.1799], ["C", 0.0, 0.0, 0.1799], ["C", 0.1667, 0.3333, 0.1799], ["C", 0.3333, 0.6667, 0.1799], ["C", 0.3333, 0.1667, 0.1799], ["C", 0.5, 0.5, 0.1799], ["C", 0.6667, 0.8333, 0.1799], ["C", 0.5, 1.0, 0.1799], ["C", 0.6667, 0.3333, 0.1799], ["C", 0.8333, 0.6667, 0.1799], ["C", 0.8333, 0.1667, 0.1799], ["Si", 1.0, 0.5, 0.2215], ["Si", 0.1667, 0.8333, 0.2215], ["Si", 0.0, 0.0, 0.2215], ["Si", 0.1667, 0.3333, 0.2215], ["Si", 0.3333, 0.6667, 0.2215], ["Si", 0.3333, 0.1667, 0.2215], ["Si", 0.5, 0.5, 0.2215], ["Si", 0.6667, 0.8333, 0.2215], ["Si", 0.5, 1.0, 0.2215], ["Si", 0.6667, 0.3333, 0.2215], ["Si", 0.8333, 0.6667, 0.2215], ["Si", 0.8333, 0.1667, 0.2215], ["C", 0.1667, 0.6667, 0.2354], ["C", 0.3333, 0.0, 0.2354], ["C", 0.1667, 0.1667, 0.2354], ["C", 0.3333, 0.5, 0.2354], ["C", 0.5, 0.8333, 0.2354], ["C", 0.5, 0.3333, 0.2354], ["C", 0.6667, 0.6667, 0.2354], ["C", 0.8333, 0.0, 0.2354], ["C", 0.6667, 0.1667, 0.2354], ["C", 0.8333, 0.5, 0.2354], ["C", 0.0, 0.8333, 0.2354], ["C", 0.0, 0.3333, 0.2354], ["H", 0.1667, 0.6667, 0.2589], ["H", 0.3333, 0.0, 0.2589], ["H", 0.1667, 0.1667, 0.2589], ["H", 0.3333, 0.5, 0.2589], ["H", 0.5, 0.8333, 0.2589], ["H", 0.5, 0.3333, 0.2589], ["H", 0.6667, 0.6667, 0.2589], ["H", 0.8333, 0.0, 0.2589], ["H", 0.6667, 0.1667, 0.2589], ["H", 0.8333, 0.5, 0.2589], ["H", 0.0, 0.8333, 0.2589], ["H", 0.0, 0.3333, 0.2589], ["O", 0.5717, 0.2745, 0.8479], ["Y", 0.5814, 0.4084, 0.6654], ["Y", 0.8246, 0.1818, 0.8007], ["Y", 0.1451, 0.6524, 0.6682], ["O", 0.6607, 0.9542, 0.8183], ["Y", 0.074, 0.7337, 0.8623], ["O", 0.4858, 0.5191, 0.9618], ["O", 0.1244, 0.2649, 0.9051], ["O", 0.7722, 0.5932, 0.7608], ["O", 0.092, 0.3486, 0.8094], ["O", 0.727, 0.5696, 0.6984], ["O", 0.8276, 0.5675, 0.8557], ["O", 0.4192, 0.3751, 0.7001], ["O", 0.8705, 0.351, 0.7104], ["Y", 0.7952, 0.3459, 0.8597], ["O", 0.0516, 0.7079, 0.9107], ["O", 0.6872, 0.8265, 0.6395], ["O", 0.3707, 0.8822, 0.758], ["Y", 0.0061, 0.1331, 0.6659], ["Y", 0.513, 0.2644, 0.7982], ["O", 0.0236, 0.7224, 0.6997], ["O", 0.6789, 0.5655, 0.9097], ["O", 0.8496, 0.9224, 0.9084], ["O", 0.3441, 0.4485, 0.8535], ["Y", 0.3803, 0.6769, 0.8635], ["O", 0.0839, 0.585, 0.7539], ["Y", 0.3482, 0.0257, 0.6688], ["Y", 0.5387, 0.8396, 0.6697], ["O", 0.3698, 0.6702, 0.8089], ["O", 0.1257, 0.249, 0.7048], ["O", 0.0028, 0.0142, 0.9644], ["O", 0.345, 0.1882, 0.9619], ["Y", 0.5276, 0.1064, 0.7332], ["O", 0.8185, 0.1786, 0.9646], ["O", 0.0071, 0.517, 0.9628], ["O", 0.5066, 0.299, 0.7503], ["Y", 0.3661, 0.692, 0.7335], ["Y", 0.1029, 0.5587, 0.8027], ["O", 0.6621, 0.0229, 0.7056], ["O", 0.7428, 0.3026, 0.9057], ["O", 0.3497, 0.1848, 0.6398], ["Y", 0.7476, 0.2255, 0.6719], ["O", 0.9925, 0.4858, 0.6396], ["Y", 0.823, 0.9322, 0.859], ["Er", 0.3144, 0.4616, 0.6741], ["O", 0.1512, 0.3189, 0.9637], ["O", 0.8854, 0.9444, 0.6958], ["Y", 0.4387, 0.9183, 0.8053], ["Y", 0.0591, 0.3664, 0.7338], ["Y", 0.2884, 0.7952, 0.9329], ["Y", 0.6239, 0.7473, 0.8035], ["Y", 0.1151, 0.9832, 0.8054], ["O", 0.1708, 0.8372, 0.6404], ["Y", 0.5661, 0.5374, 0.7333], ["Y", 0.7872, 0.9598, 0.7342], ["Y", 0.3234, 0.4306, 0.8017], ["O", 0.6696, 0.8477, 0.9642], ["Y", 0.1086, 0.3306, 0.8611], ["O", 0.0884, 0.9699, 0.7584], ["Y", 0.1672, 0.8468, 0.7369], ["O", 0.8755, 0.1711, 0.8526], ["O", 0.5742, 0.5106, 0.811], ["O", 0.3992, 0.6814, 0.9125], ["O", 0.6075, 0.133, 0.7821], ["O", 0.1027, 0.5327, 0.8573], ["O", 0.8554, 0.4097, 0.8082], ["O", 0.3357, 0.6617, 0.6415], ["O", 0.3139, 0.4655, 0.753], ["O", 0.1053, 0.9684, 0.8584], ["O", 0.1625, 0.323, 0.6394], ["Er", 0.8744, 0.5401, 0.7269], ["O", 0.7985, 0.62, 0.6367], ["O", 0.497, 0.6636, 0.6999], ["O", 0.9037, 0.1582, 0.759], ["O", 0.4814, 0.4995, 0.6386], ["O", 0.3626, 0.9834, 0.9076], ["O", 0.0656, 0.7421, 0.811], ["O", 0.6114, 0.7288, 0.8621], ["O", 0.4742, 0.9829, 0.9628], ["O", 0.1948, 0.5354, 0.7012], ["O", 0.3226, 0.8435, 0.8538], ["Y", 0.9446, 0.143, 0.935], ["O", 0.4249, 0.2729, 0.8999], ["Y", 0.6189, 0.7163, 0.9266], ["Y", 0.8363, 0.501, 0.9325], ["O", 0.346, 0.0503, 0.8165], ["O", 0.8417, 0.6841, 0.9625], ["O", 0.1607, 0.8467, 0.9642], ["O", 0.6031, 0.7624, 0.756], ["Y", 0.9985, 0.8568, 0.9335], ["Er", 0.8261, 0.6083, 0.8066], ["Er", 0.3208, 0.3427, 0.9331], ["O", 0.8434, 0.1512, 0.6389], ["O", 0.005, 0.9732, 0.6385], ["O", 0.6669, 0.3481, 0.9639], ["O", 0.2785, 0.2204, 0.7903], ["Y", 0.268, 0.2126, 0.7377], ["O", 0.5115, 0.0007, 0.6406], ["Y", 0.35, 0.079, 0.8663], ["O", 0.3012, 0.0505, 0.7158], ["Y", 0.5245, 0.176, 0.9321], ["Y", 0.5742, 0.4796, 0.8674], ["Y", 0.8804, 0.7732, 0.6704], ["O", 0.5542, 0.2055, 0.6889], ["O", 0.6806, 0.3197, 0.6369], ["O", 0.3441, 0.8334, 0.6951], ["O", 0.8549, 0.8366, 0.8163]]}, "definitions": "The barrier for holes is the channel's valence edge less the insulator's, and that for electrons is the insulator's conduction edge less the channel's. By our own rule, the glass's valence edge passes over one filled level for every 20 anions, which in oxides usually puts it 0.2 to 0.7 eV under the highest, and with nitrogen can put it further. Its conduction edge passes over up to as many empty levels that are spread over fewer than ten atoms.", "run_times": ["r²SCAN and HSE06 on the channel's crystal in our DFT code (8 atoms): 8 s on 16 vCPUs (Intel Xeon).", "melt, quench and vibrations of the glass with PET-MAD, 6 runs (100 atoms): 1,072 to 1,211 s each on 4 vCPUs (Intel Xeon).", "r²SCAN relaxation of the glass in our DFT code, 6 runs (100 atoms): 222 to 445 s each on 16 vCPUs (AMD EPYC, Intel Xeon).", "levels of the glass in our DFT code, once with HSE06 and twice with dielectric-dependent PBE0, 6 runs (100 atoms): 214 to 324 s each on 16 vCPUs (AMD EPYC).", "melt and quench of the insulator on the channel with PET-MAD, 10 runs (275 atoms): 852 to 2,474 s each on 16 vCPUs (AMD EPYC, Intel Xeon).", "r²SCAN relaxation of the stack in our DFT code, 10 runs (371 atoms): 258 to 572 s each on 16 vCPUs (AMD EPYC, Intel Xeon)."]}